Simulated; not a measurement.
{"formula": "ZrPd6Pt5", "space_group": "Immm", "property": "electric field gradients and quadrupole couplings", "method": {"name": "r²SCAN", "program": "our DFT code", "known_error": "These runs use's own PAW data, which differ from the ground state's."}, "notes": ["The gradients are for atoms at rest. Vzz is the tensor's principal value of largest size. A coupling is the size of eQVzz/h, for the isotope's tabulated quadrupole moment Q (Stone, IAEA, INDC(NDS)-0833, 2021). A site's number counts its element's sites in the structure's order.", "Spin–orbit coupling is left out, which can move the gradients at and beside Pt. In our tests it moved some heavy elements' by next to nothing, and Bi's in Bi₂Se₃ by over half."], "caution": "Some of these results are doubtful; see the notes after them.", "values": {"sites": {"Zr": {"Vzz_1e21_V_per_m2": 3.12, "asymmetry": 0.43, "isotope": "91Zr", "quadrupole_coupling_size_MHz": 13.3, "highest_NQR_line_MHz": 3.85}, "Pd1": {"Vzz_1e21_V_per_m2": 3.56, "asymmetry": 0.98, "isotope": "105Pd", "quadrupole_coupling_size_MHz": 56.8, "highest_NQR_line_MHz": 15.1}, "Pd2": {"Vzz_1e21_V_per_m2": 3.62, "asymmetry": 0.0, "isotope": "105Pd", "quadrupole_coupling_size_MHz": 57.7, "highest_NQR_line_MHz": 17.3}, "Pt1": {"Vzz_1e21_V_per_m2": -8.66, "asymmetry": 0.06, "Vzz_axis": "along b"}, "Pt2": {"Vzz_1e21_V_per_m2": 3.0, "asymmetry": 0.25, "Vzz_axis": "along a"}, "Pt3": {"Vzz_1e21_V_per_m2": -6.79, "asymmetry": 0.39, "Vzz_axis": "along b"}}}, "structure": {"cell": {"a": 3.938, "b": 7.948, "c": 11.843}, "sites": [["Zr", "2a", 0, 0, 0], ["Pd", "4h", 0, 0.2535, 0.5], ["Pd", "8l", 0, 0.2483, 0.1677], ["Pt", "2d", 0.5, 0, 0.5], ["Pt", "4i", 0, 0, 0.3389], ["Pt", "4j", 0.5, 0, 0.1666]], "relaxed_in": "r²SCAN", "starting_structure": "a calculated one from the Alexandria database"}, "ground_state": {"method": "r²SCAN", "program": "our DFT code", "energy_above_hull_meV_per_atom": 43, "magnetic_order": "none"}, "notes_on_the_results": {"notes": ["By Löwdin's projections in our DFT code, Pt1's d orbitals hold 8.99 electrons, and dxy + dx²−y² − (dxz + dyz)/2 − dz² is −0.20, with z along the axis of Vzz; Pt2's d orbitals hold 8.99 electrons, and dxy + dx²−y² − (dxz + dyz)/2 − dz² is +0.04, with z along the axis of Vzz; Pt3's d orbitals hold 9.02 electrons, and dxy + dx²−y² − (dxz + dyz)/2 − dz² is −0.03, with z along the axis of Vzz. These counts move charge from anions to cations, so they compare only between sites with like neighbours, and to about 0.03 electron. A positive imbalance makes Vzz more positive, but uneven p orbitals, which aren't counted, often outweigh it.", "The gradient at Pd1, Pd2, Pt1, Pt2 and Pt3 is what is left of large parts that cancel. In our repeats of gradients over 0.3 × 10²¹ V/m² that passed our other checks, our DFT code's and VASP's sizes differed by over a quarter at 3 of 36 sites of Pd.", "At Zr, Pd1 and Pd2, a coarser mesh of k-points may change the gradient by up to a quarter, or by 0.04 × 10²¹ V/m² where it is small.", "We haven't compared a gradient at Pt1, Pt2 and Pt3 with measurement, so the known error doesn't cover it.", "Where the asymmetry is near 1, Vzz's sign and axis say little."]}, "run_times": {"this_property": ["Our DFT code, r²SCAN single point with electric field gradients (12 atoms, 1,080 k-points): 55 s on 4 vCPUs (Intel Xeon).", "Our DFT code, r²SCAN single point with electric field gradients on a coarser k-mesh as a check (12 atoms, 540 k-points): 25 s on 4 vCPUs (Intel Xeon).", "Our DFT code, r²SCAN single point (12 atoms, 540 k-points): 19 s on 16 vCPUs (AMD EPYC).", "Together these used 10 vCPU-minutes."]}}